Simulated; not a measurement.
{"formula": "FeAs2O", "space_group": "Pmc2_1", "property": "piezoelectric response", "method": {"name": "r²SCAN+rVV10, from the Berry phases and stresses of strained cells, the Born charges and the vibrations at Γ, at 0 K", "program": "dft", "known_error": "In our tests of r²SCAN on three crystals like wurtzite, d₃₃ was 2 to 20% from the measured one, and a soft crystal's coefficients, or those whose electrons' and atoms' parts largely cancel, can be much further off; none of those tests was on a magnet."}, "notes": ["The coefficients are the independent ones of one domain, in Voigt's notation, with x along a and y in the plane of a and b. e is for a held strain, and d for a free crystal. Both change sign in the inverted crystal.", "The remaining notes are on the crystal's structure and ground state.", "Without a U, the gap in r²SCAN+rVV10 of a compound with moments on an open d shell can be several times too narrow.", "r²SCAN+rVV10 can choose the wrong magnetic order, or give one to a crystal that really has none."], "structure": {"cell": {"a": 3.502, "b": 7.397, "c": 5.887}, "sites": [["Fe", "2a", 0, 0.1706, 0], ["As", "2a", 0, 0.1649, 0.4225], ["As", "2b", 0.5, 0.3431, 0.6026], ["O", "2b", 0.5, 0.2324, 0.8877]], "relaxed_in": "r²SCAN+rVV10", "starting_structure": "a calculated one from the Open Quantum Materials Database"}, "values": {"largest_longitudinal_e_C_per_m2": null, "largest_longitudinal_d_pC_per_N": null, "largest_shear_d_pC_per_N": null, "size_of_hydrostatic_d_pC_per_N": null, "largest_longitudinal_g_mV_m_per_N": null, "largest_thickness_coupling_k2_percent": null, "largest_shear_thickness_coupling_k2_percent": null, "largest_clamped_film_e31f_C_per_m2": null, "largest_harvesting_figure_GPa": null, "e_C_per_m2": null, "d_pC_per_N": null}, "ground_state": {"method": "r²SCAN+rVV10", "program": "dft", "energy_above_hull_meV_per_atom": 327, "magnetic_order": "antiferromagnetic"}, "notes_on_the_results": {"notes": ["No reliable coefficients were found. With the atoms free, the lowest eigenvalue of the elastic constants, which counts a shear's constant twice, is −10.6 GPa, and still −4.6 GPa with the vibrations and strains stiffened by their likely error, so in this method the structure is mechanically unstable. The lowest eigenvalue belongs to the strain ε₆, with x along a and y in the plane of a and b. What the strained cells gave in r²SCAN+rVV10 follows. Those numbers are for a cell that is held in this shape, and don't count as results. Elastic constants, with the atoms free and no field: C₁₁ = 149, C₁₂ = 19.4, C₁₃ = 52.5, C₂₂ = 31.4, C₂₃ = 20.3, C₃₃ = 106, C₄₄ = 5.5, C₅₅ = 27.7 and C₆₆ = −5.3 GPa. Piezoelectric stress coefficients, with x along a and y in the plane of a and b: e₁₅ = −0.04, e₂₄ = 0.10, e₃₁ = 0.19, e₃₂ = 0.03 and e₃₃ = 0.63 C/m²."]}, "run_times": {"this_property": ["r²SCAN+rVV10 finite-difference Γ-point phonons with their ground state (16 atoms, 120 k-points, spin-polarised): 11 min on 16 vCPUs (Intel Xeon).", "r²SCAN+rVV10 single point with Berry-phase polarisation, 24 runs (16 atoms, spin-polarised): from 21 s to 3.4 min (both of those: 252 k-points) on 16 vCPUs, summing to 42 min.", "HSE06 single point (16 atoms, 36 k-points, spin-polarised): 90 s on 16 vCPUs (Intel Xeon).", "HSE06 DFPT permittivity and Born charges with their ground state (16 atoms, 36 k-points, spin-polarised): 78 min on 32 vCPUs (Intel Xeon).", "PBEsol+U single point, 5 runs (16 atoms, spin-polarised): from 5 s (16 k-points, light settings) to 62 s (120 k-points) on 4 vCPUs, summing to 1.9 min.", "PBEsol+U search for the lowest filling of the orbitals, 2 runs (16 atoms, 12 k-points, spin-polarised, light settings): 24 to 39 s each on 4 vCPUs.", "PBEsol+U single point with band energies, 3 runs (16 atoms, 120 k-points, spin-polarised): from 14 s (bands at 23 k-points) to 35 s (bands at 96 k-points) on 16 vCPUs (Intel Xeon), summing to 70 s.", "PBEsol+U DFPT permittivity and Born charges with their ground state (16 atoms, 90 k-points, further k-points of its own for the field's response, spin-polarised): 4.2 min on 16 vCPUs (Intel Xeon).", "Together these used 58 vCPU-hours."]}}